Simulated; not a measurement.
{"formula": "NdCo5P3", "space_group": "Pnma", "property": "relaxed structure and formation energy", "method": {"name": "r²SCAN", "program": "our DFT code", "known_error": "On magnetic metals in our tests, it missed measured formation enthalpies by 0.08 eV per atom and volumes by 2% on average. Its competing phases and elements may have used any of our builds. Put on one zero, their energies agreed within 0.13 meV per atom in nine of ten, but about one magnetic run in fifty ended in another state."}, "notes": ["A learned potential took the relaxation's first steps, and DFT finished it. No distortion of lower symmetry was looked for, except any that an order of spins or orbitals brings, so the crystal may be unstable against one.", "The hull is built from a list of measured and predicted phases of these elements, in the same method. Most of those were relaxed by a learned potential and then loosely by DFT, which in a few left the potential's cell as it was.", "The states at the Fermi level are averaged over about 0.1 eV.", "A label such as Co1 counts that element's sites, in the structure's order.", "The formation energy is relative to double hcp Nd, ferromagnetic fcc Co (lower in r²SCAN than its usual form) and black P (measured enthalpies usually start from red P or else from white P, which lies higher).", "Nd is calculated as trivalent, with its 4f electrons held in the core, so their moment and levels are left out. Its PAW file is pslibrary's, regenerated with an added f projector that was set by agreement with VASP.", "Holding 4f in the core leaves false steps in formation energy from one lanthanide to the next. The energy above the hull mostly cancels these steps. r²SCAN puts the magnetic metals Cr, Fe and Co too low in energy beside many of their compounds, so one that has been made can seem unstable, most of all where that element is among its competing phases. In our tests, the formation energies of CoSb, Co₂P, Zr₂Co, HfCo₂, FeGe, FeSi and Cr₃Si lay about 0.1 to 0.2 eV per atom above measured ones, but those of Pt's alloys with Cr or Fe (CrPt₃, FePt, FePt₃ and Fe₃Pt) lay about as far below. A frozen 4f shell overstates the lanthanides' contraction.", "r²SCAN can give a metal moments that are too large, or that the real one lacks, and can choose the wrong order."], "structure": {"cell": {"a": 11.749, "b": 3.699, "c": 10.33}, "sites": [["Nd", "4c", 0.2009, 0.25, 0.0829], ["Co", "4c", 0.1754, 0.25, 0.7805], ["Co", "4c", 0.1963, 0.25, 0.3833], ["Co", "4c", 0.4334, 0.25, 0.9685], ["Co", "4c", 0.4899, 0.25, 0.2087], ["Co", "4c", 0.4898, 0.25, 0.5959], ["P", "4c", 0.1105, 0.25, 0.5823], ["P", "4c", 0.3678, 0.25, 0.7765], ["P", "4c", 0.3944, 0.25, 0.3942]], "relaxed_in": "r²SCAN", "before_relaxation": {"source": "a calculated one from the Materials Project", "space_group": "Pnma", "cell": {"a": 11.757, "b": 3.695, "c": 10.316}, "sites": [["Nd", "4c", 0.2004, 0.25, 0.0828], ["Co", "4c", 0.1745, 0.25, 0.7792], ["Co", "4c", 0.1967, 0.25, 0.383], ["Co", "4c", 0.4341, 0.25, 0.9683], ["Co", "4c", 0.4878, 0.25, 0.2083], ["Co", "4c", 0.4895, 0.25, 0.5963], ["P", "4c", 0.1114, 0.25, 0.5809], ["P", "4c", 0.3663, 0.25, 0.7764], ["P", "4c", 0.3943, 0.25, 0.3944]]}}, "values": {"formation_energy_eV_per_atom": -0.71, "energy_above_hull_meV_per_atom": 0, "band_gap_eV": 0.0, "states_at_fermi_level_per_eV_per_atom": 0.25, "unenhanced_sommerfeld_coefficient_mJ_per_K2_per_mol_of_atoms": 0.58, "density_g_per_cm3": 7.87, "volume_Å3_per_atom": 12.47, "magnetic_order_without_4f_moments": "antiferromagnetic", "kind_of_order_is_decided_in_this_method": true, "net_moment_without_4f_moments_μB_per_formula_unit": 0.0, "dimensions_of_bonding": 3, "is_polar": false, "nearest_neighbours_Å": {"Co–P": 2.13, "Nd–P": 2.84}, "neighbours": {"Nd": "6 P (2 at 2.84, 2 at 2.89 and 2 at 2.91 Å), 12 Co at 2.91 to 3.64 Å and 2 Nd at 3.70 Å [NdP₆ trigonal prism; 1 more P at 3.61 Å]", "Co1 and Co2": "4 P at 2.19 to 2.34 Å, 5 Co at 2.53 to 2.78 Å and 3 Nd at 3.02 to 3.14 Å [CoP₄ tetrahedron, angles 104 to 113°]", "Co3": "4 P (1 at 2.13, 1 at 2.15 and 2 at 2.25 Å), 7 Co at 2.51 to 2.75 Å and 1 Nd at 2.98 Å [CoP₄ tetrahedron, angles 97 to 114°]", "Co4": "5 P (1 at 2.22, 2 at 2.50 and 2 at 2.55 Å), 8 Co at 2.57 to 2.78 Å and 1 Nd at 3.28 Å", "Co5": "4 P (2 at 2.30, 1 at 2.35 and 1 at 2.37 Å), 5 Co (1 at 2.53, 2 at 2.72 and 2 at 2.75 Å) and 3 Nd (2 at 2.91 and 1 at 3.09 Å) [CoP₄ tetrahedron, angles 107 to 114°]", "P1, P2 and P3": "7 Co at 2.13 to 2.55 Å and 2 Nd at 2.84 to 2.91 Å"}, "lowest_mixture_of_other_formulas": [{"formula": "Nd2Co12P7", "space_group": "P-6", "share_of_atoms": 0.933, "formation_energy_eV_per_atom": -0.676, "structure_is_from": "the Materials Project"}, {"formula": "NdP", "space_group": "Fm-3m", "share_of_atoms": 0.044, "formation_energy_eV_per_atom": -1.793, "structure_is_from": "the Materials Project"}, {"formula": "Co", "share_of_atoms": 0.022}], "energy_above_that_mixture_meV_per_atom": 0}, "notes_on_the_results": {"notes": ["Through its 6 P, Nd shares faces with 2 Nd, edges with 12 Co, and corners with 18 Co. Through their 4 P, Co1, Co2 and Co5 each share edges with 3 Nd and 5 Co, and corners with 2 Nd and 14 Co (Co–P–Co 102 to 150°). Through its 4 P, Co3 shares edges with 1 Nd and 7 Co, and corners with 6 Nd and 10 Co (Co–P–Co 102 to 139°). Through its 5 P, Co4 shares edges with 2 Nd and 10 Co, and corners with 6 Nd and 10 Co (Co–P–Co 118 to 142°).", "Another structure of this formula, one built by analogy with a form of LaCo₅P₃, in space group Cmcm, lies 1 meV per atom above the crystal, which counts as a tie, and its volume is about 3% larger.", "The relaxed crystal is itself among the listed phases, one from the Materials Project, and the Materials Project or the COD lists a sample in its space group."]}, "run_times": {"relaxation_and_ground_state": ["The learned potential PET-OMat, first guess at the structure, which DFT may not use (36 atoms): 12 s on 4 vCPUs (AMD EPYC).", "Our DFT code, r²SCAN single point, 70 runs: from 12 s (36 atoms, 84 k-points, light settings) to 11 min (36 atoms, 84 k-points, spin-polarised, light settings) on 16 vCPUs, summing to 3.0 h.", "Our DFT code, r²SCAN relaxation, 4 runs (spin-polarised): from 3.1 min (36 atoms, 90 k-points, 6 steps) to 5.2 min (72 atoms, 48 k-points, 8 steps) on 16 vCPUs (Intel Xeon), summing to 17 min.", "Our DFT code, r²SCAN single point (36 atoms, 84 k-points, spin-polarised, light settings): 17 min on 32 vCPUs (Intel Xeon).", "Our DFT code, r²SCAN single point with band energies (72 atoms, 112 k-points, bands at 116 k-points, spin-polarised): 4.8 min on 16 vCPUs (AMD EPYC).", "Together these used 63 vCPU-hours."]}}